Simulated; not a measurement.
{"series": "Core levels of the products of the adsorption of ZnMe2 on the close-packed faces of bare metals", "what_changes": "the metal", "about": "These values are gathered from the members' own records, and the series may have further members that aren't given here. A pair of members is compared in the methods that have both. The methods disagree on it if two put it in opposite orders, each by more than any stated margin, and it's otherwise too close to tell if one is within that margin. Signs are counted likewise. A percentage is null where the mean size is within the margin. Agreement between methods doesn't show that they're right.", "quantities": [{"quantity": "Zn 2p3/2 binding energy from the Fermi level, in eV", "methods_and_checks": ["Plane-wave PAW DFT in VASP 6.6.1, as the difference of total energies with and without a core hole, corrected on a surface for the hole's periodic images. Each functional takes the same structure, which r²SCAN+rVV10 in our DFT code relaxed, mostly from a learned potential's proposal. Each element's binding energies are tied to one measured line, so the functionals' agreement on their size shows little, and it's their changes between members that test them. The runs have a frozen core, and on our test molecules r²SCAN's 2p shifts of Al, Si, P and S were on average 6 to 7% larger than all-electron PySCF's, by up to 0.6 eV, and some metals' were off by as large a share or more. A small shift whose initial- and final-state parts nearly cancel can be off by a larger one. A member with unlike atoms of an element gives the sort that its note names. Unless the quantity names an element, that atom can be of another element from one member to the next, as the one that binds comes first. Outside metals each face has its own zero, its vacuum level, so a change of binding energy between faces includes that of their potentials, and spectra wouldn't show it as it stands. Members can differ in their site and coverage, and their own records have the known errors."], "members": [{"member": "bare Co(0001)", "note": "2p3/2 of Zn in CH3Zn, bonded to C, and to 3 Co of the surface; its sort is unchecked against measurements", "r²SCAN": 1021.18, "RPBE": 1021.12, "PBEsol": 1021.09}, {"member": "bare Cu(111)", "note": "2p3/2 of Zn in CH3Zn, bonded to C, and to 3 Cu of the surface; its sort is unchecked against measurements", "r²SCAN": 1021.25, "RPBE": 1021.29, "PBEsol": 1021.27}, {"member": "bare Mo(110)", "note": "2p3/2 of Zn in CH3Zn, bonded to C, and to 3 Mo of the surface; its sort is unchecked against measurements", "r²SCAN": 1020.9, "RPBE": 1020.95, "PBEsol": 1020.95}, {"member": "bare Ru(0001)", "note": "2p3/2 of Zn in CH3Zn, bonded to C, and to 3 Ru of the surface; its sort is unchecked against measurements", "r²SCAN": 1020.85, "RPBE": 1020.89, "PBEsol": 1020.86}, {"member": "bare Rh(111)", "note": "2p3/2 of Zn in CH3Zn, bonded to C, and to 3 Rh of the surface; its sort is unchecked against measurements", "r²SCAN": 1020.75, "RPBE": 1020.79, "PBEsol": 1020.75}, {"member": "bare Ir(111)", "note": "2p3/2 of Zn in CH3Zn, bonded to C, and to 3 Ir of the surface; its sort is unchecked against measurements", "r²SCAN": 1020.74, "RPBE": 1020.79, "PBEsol": 1020.78}], "agreement": {"margin": 0.1, "all methods": {"on_each_member's_sign": {"agree": 6, "disagree": 0}, "on_each_pair's_order": {"agree": 10, "disagree": 0, "too_close_to_tell": 5}}, "RPBE against r²SCAN": {"on_each_member's_sign": {"agree": 6, "disagree": 0}, "on_each_pair's_order": {"agree": 10, "disagree": 0, "too_close_to_tell": 5}, "mean_difference": 0.0267, "mean_absolute_difference_as_percent_of_the_mean_size": 0.0, "mean_absolute_difference_in_changes_between_members_as_percent_of_their_mean_size": 14.9}, "PBEsol against r²SCAN": {"on_each_member's_sign": {"agree": 6, "disagree": 0}, "on_each_pair's_order": {"agree": 10, "disagree": 0, "too_close_to_tell": 5}, "mean_difference": 0.005, "mean_absolute_difference_as_percent_of_the_mean_size": 0.0, "mean_absolute_difference_in_changes_between_members_as_percent_of_their_mean_size": 21.3}}}, {"quantity": "shift from free ZnMe2's Zn bonded to 2 C, in eV", "methods_and_checks": ["Plane-wave PAW DFT in VASP 6.6.1, as the difference of total energies with and without a core hole, corrected on a surface for the hole's periodic images. Each functional takes the same structure, which r²SCAN+rVV10 in our DFT code relaxed, mostly from a learned potential's proposal. Each element's binding energies are tied to one measured line, so the functionals' agreement on their size shows little, and it's their changes between members that test them. The runs have a frozen core, and on our test molecules r²SCAN's 2p shifts of Al, Si, P and S were on average 6 to 7% larger than all-electron PySCF's, by up to 0.6 eV, and some metals' were off by as large a share or more. A small shift whose initial- and final-state parts nearly cancel can be off by a larger one. A member with unlike atoms of an element gives the sort that its note names. Unless the quantity names an element, that atom can be of another element from one member to the next, as the one that binds comes first. Outside metals each face has its own zero, its vacuum level, so a change of binding energy between faces includes that of their potentials, and spectra wouldn't show it as it stands. Members can differ in their site and coverage, and their own records have the known errors."], "members": [{"member": "bare Co(0001)", "note": "2p3/2 of Zn in CH3Zn, bonded to C, and to 3 Co of the surface; counted from free ZnMe2's Zn bonded to 2 C; its sort is unchecked against measurements", "r²SCAN": -2.49, "RPBE": -2.66, "PBEsol": -2.47}, {"member": "bare Cu(111)", "note": "2p3/2 of Zn in CH3Zn, bonded to C, and to 3 Cu of the surface; counted from free ZnMe2's Zn bonded to 2 C; its sort is unchecked against measurements", "r²SCAN": -2.58, "RPBE": -2.66, "PBEsol": -2.47}, {"member": "bare Mo(110)", "note": "2p3/2 of Zn in CH3Zn, bonded to C, and to 3 Mo of the surface; counted from free ZnMe2's Zn bonded to 2 C; its sort is unchecked against measurements", "r²SCAN": -3.15, "RPBE": -3.17, "PBEsol": -2.97}, {"member": "bare Ru(0001)", "note": "2p3/2 of Zn in CH3Zn, bonded to C, and to 3 Ru of the surface; counted from free ZnMe2's Zn bonded to 2 C; its sort is unchecked against measurements", "r²SCAN": -2.79, "RPBE": -2.81, "PBEsol": -2.62}, {"member": "bare Rh(111)", "note": "2p3/2 of Zn in CH3Zn, bonded to C, and to 3 Rh of the surface; counted from free ZnMe2's Zn bonded to 2 C; its sort is unchecked against measurements", "r²SCAN": -2.8, "RPBE": -2.81, "PBEsol": -2.62}, {"member": "bare Ir(111)", "note": "2p3/2 of Zn in CH3Zn, bonded to C, and to 3 Ir of the surface; counted from free ZnMe2's Zn bonded to 2 C; its sort is unchecked against measurements", "r²SCAN": -2.38, "RPBE": -2.42, "PBEsol": -2.24}], "agreement": {"margin": 0.1, "all methods": {"on_each_member's_sign": {"agree": 6, "disagree": 0}, "on_each_pair's_order": {"agree": 13, "disagree": 0, "too_close_to_tell": 2}}, "RPBE against r²SCAN": {"on_each_member's_sign": {"agree": 6, "disagree": 0}, "on_each_pair's_order": {"agree": 13, "disagree": 0, "too_close_to_tell": 2}, "mean_difference": -0.0567, "mean_absolute_difference_as_percent_of_the_mean_size": 2.1, "mean_absolute_difference_in_changes_between_members_as_percent_of_their_mean_size": 20.0}, "PBEsol against r²SCAN": {"on_each_member's_sign": {"agree": 6, "disagree": 0}, "on_each_pair's_order": {"agree": 13, "disagree": 0, "too_close_to_tell": 2}, "mean_difference": 0.133, "mean_absolute_difference_as_percent_of_the_mean_size": 4.9, "mean_absolute_difference_in_changes_between_members_as_percent_of_their_mean_size": 20.8}}}, {"quantity": "C 1s binding energy from the Fermi level, in eV", "methods_and_checks": ["Plane-wave PAW DFT in VASP 6.6.1, as the difference of total energies with and without a core hole, corrected on a surface for the hole's periodic images. Each functional takes the same structure, which r²SCAN+rVV10 in our DFT code relaxed, mostly from a learned potential's proposal. Each element's binding energies are tied to one measured line, so the functionals' agreement on their size shows little, and it's their changes between members that test them. The runs have a frozen core, and on our test molecules r²SCAN's 2p shifts of Al, Si, P and S were on average 6 to 7% larger than all-electron PySCF's, by up to 0.6 eV, and some metals' were off by as large a share or more. A small shift whose initial- and final-state parts nearly cancel can be off by a larger one. A member with unlike atoms of an element gives the sort that its note names. Unless the quantity names an element, that atom can be of another element from one member to the next, as the one that binds comes first. Outside metals each face has its own zero, its vacuum level, so a change of binding energy between faces includes that of their potentials, and spectra wouldn't show it as it stands. Members can differ in their site and coverage, and their own records have the known errors."], "members": [{"member": "bare Co(0001)", "note": "1s of C in CH3, bonded to 3 H, and to 3 Co of the surface; its sort is unchecked against measurements", "r²SCAN": 283.74, "RPBE": 283.86, "PBEsol": 283.91}, {"member": "bare Cu(111)", "note": "1s of C in CH3, bonded to 3 H, and to 3 Cu of the surface; its sort is unchecked against measurements", "r²SCAN": 283.59, "RPBE": 283.7, "PBEsol": 283.74}, {"member": "bare Mo(110)", "note": "1s of C in CH3, bonded to 3 H, and to 3 Mo of the surface; its sort is unchecked against measurements", "r²SCAN": 284.18, "RPBE": 284.24, "PBEsol": 284.29}, {"member": "bare Ru(0001)", "note": "1s of C in CH3, bonded to 3 H, and to 3 Ru of the surface; its sort is unchecked against measurements", "r²SCAN": 284.08, "RPBE": 284.17, "PBEsol": 284.21}, {"member": "bare Rh(111)", "note": "1s of C in CH3, bonded to 3 H, and to 3 Rh of the surface; its sort is unchecked against measurements", "r²SCAN": 284.01, "RPBE": 284.1, "PBEsol": 284.14}, {"member": "bare Ir(111)", "note": "1s of C in CH3, bonded to 3 H, and to Ir of the surface; its sort is unchecked against measurements", "r²SCAN": 282.57, "RPBE": 282.69, "PBEsol": 282.7}], "agreement": {"margin": 0.1, "all methods": {"on_each_member's_sign": {"agree": 6, "disagree": 0}, "on_each_pair's_order": {"agree": 13, "disagree": 0, "too_close_to_tell": 2}}, "RPBE against r²SCAN": {"on_each_member's_sign": {"agree": 6, "disagree": 0}, "on_each_pair's_order": {"agree": 13, "disagree": 0, "too_close_to_tell": 2}, "mean_difference": 0.0983, "mean_absolute_difference_as_percent_of_the_mean_size": 0.0, "mean_absolute_difference_in_changes_between_members_as_percent_of_their_mean_size": 4.2}, "PBEsol against r²SCAN": {"on_each_member's_sign": {"agree": 6, "disagree": 0}, "on_each_pair's_order": {"agree": 13, "disagree": 0, "too_close_to_tell": 2}, "mean_difference": 0.137, "mean_absolute_difference_as_percent_of_the_mean_size": 0.0, "mean_absolute_difference_in_changes_between_members_as_percent_of_their_mean_size": 3.7}}}, {"quantity": "shift from free ZnMe2's C bonded to 3 H and Zn, in eV", "methods_and_checks": ["Plane-wave PAW DFT in VASP 6.6.1, as the difference of total energies with and without a core hole, corrected on a surface for the hole's periodic images. Each functional takes the same structure, which r²SCAN+rVV10 in our DFT code relaxed, mostly from a learned potential's proposal. Each element's binding energies are tied to one measured line, so the functionals' agreement on their size shows little, and it's their changes between members that test them. The runs have a frozen core, and on our test molecules r²SCAN's 2p shifts of Al, Si, P and S were on average 6 to 7% larger than all-electron PySCF's, by up to 0.6 eV, and some metals' were off by as large a share or more. A small shift whose initial- and final-state parts nearly cancel can be off by a larger one. A member with unlike atoms of an element gives the sort that its note names. Unless the quantity names an element, that atom can be of another element from one member to the next, as the one that binds comes first. Outside metals each face has its own zero, its vacuum level, so a change of binding energy between faces includes that of their potentials, and spectra wouldn't show it as it stands. Members can differ in their site and coverage, and their own records have the known errors."], "members": [{"member": "bare Co(0001)", "note": "1s of C in CH3, bonded to 3 H, and to 3 Co of the surface; counted from free ZnMe2's C bonded to 3 H and Zn; its sort is unchecked against measurements", "r²SCAN": -0.81, "RPBE": -0.9, "PBEsol": -0.68}, {"member": "bare Cu(111)", "note": "1s of C in CH3, bonded to 3 H, and to 3 Cu of the surface; counted from free ZnMe2's C bonded to 3 H and Zn; its sort is unchecked against measurements", "r²SCAN": -1.12, "RPBE": -1.23, "PBEsol": -1.02}, {"member": "bare Mo(110)", "note": "1s of C in CH3, bonded to 3 H, and to 3 Mo of the surface; counted from free ZnMe2's C bonded to 3 H and Zn; its sort is unchecked against measurements", "r²SCAN": -0.75, "RPBE": -0.86, "PBEsol": -0.66}, {"member": "bare Ru(0001)", "note": "1s of C in CH3, bonded to 3 H, and to 3 Ru of the surface; counted from free ZnMe2's C bonded to 3 H and Zn; its sort is unchecked against measurements", "r²SCAN": -0.43, "RPBE": -0.52, "PBEsol": -0.3}, {"member": "bare Rh(111)", "note": "1s of C in CH3, bonded to 3 H, and to 3 Rh of the surface; counted from free ZnMe2's C bonded to 3 H and Zn; its sort is unchecked against measurements", "r²SCAN": -0.41, "RPBE": -0.48, "PBEsol": -0.26}, {"member": "bare Ir(111)", "note": "1s of C in CH3, bonded to 3 H, and to Ir of the surface; counted from free ZnMe2's C bonded to 3 H and Zn; its sort is unchecked against measurements", "r²SCAN": -1.42, "RPBE": -1.5, "PBEsol": -1.35}], "agreement": {"margin": 0.1, "all methods": {"on_each_member's_sign": {"agree": 6, "disagree": 0}, "on_each_pair's_order": {"agree": 13, "disagree": 0, "too_close_to_tell": 2}}, "RPBE against r²SCAN": {"on_each_member's_sign": {"agree": 6, "disagree": 0}, "on_each_pair's_order": {"agree": 13, "disagree": 0, "too_close_to_tell": 2}, "mean_difference": -0.0917, "mean_absolute_difference_as_percent_of_the_mean_size": 11.1, "mean_absolute_difference_in_changes_between_members_as_percent_of_their_mean_size": 4.0}, "PBEsol against r²SCAN": {"on_each_member's_sign": {"agree": 6, "disagree": 0}, "on_each_pair's_order": {"agree": 13, "disagree": 0, "too_close_to_tell": 2}, "mean_difference": 0.112, "mean_absolute_difference_as_percent_of_the_mean_size": 13.6, "mean_absolute_difference_in_changes_between_members_as_percent_of_their_mean_size": 7.7}}}, {"quantity": "shift from the substrate's own line, of a surface atom that the species has changed, in eV", "methods_and_checks": ["Plane-wave PAW DFT in VASP 6.6.1, as the difference of total energies with and without a core hole, corrected on a surface for the hole's periodic images. Each functional takes the same structure, which r²SCAN+rVV10 in our DFT code relaxed, mostly from a learned potential's proposal. Each element's binding energies are tied to one measured line, so the functionals' agreement on their size shows little, and it's their changes between members that test them. The runs have a frozen core, and on our test molecules r²SCAN's 2p shifts of Al, Si, P and S were on average 6 to 7% larger than all-electron PySCF's, by up to 0.6 eV, and some metals' were off by as large a share or more. A small shift whose initial- and final-state parts nearly cancel can be off by a larger one. A member with unlike atoms of an element gives the sort that its note names. Unless the quantity names an element, that atom can be of another element from one member to the next, as the one that binds comes first. Outside metals each face has its own zero, its vacuum level, so a change of binding energy between faces includes that of their potentials, and spectra wouldn't show it as it stands. Members can differ in their site and coverage, and their own records have the known errors."], "members": [{"member": "bare Co(0001)", "note": "2p3/2 of surface Co bonded to 9 Co, and to C of the species; its own record has a doubt; its sort is unchecked against measurements", "r²SCAN": -0.06, "RPBE": -0.12, "PBEsol": -0.14}, {"member": "bare Cu(111)", "note": "2p3/2 of surface Cu bonded to 9 Cu, and to C of the species; its sort is unchecked against measurements", "r²SCAN": -0.18, "RPBE": -0.17, "PBEsol": -0.16}, {"member": "bare Mo(110)", "note": "3d5/2 of surface Mo bonded to 10 Mo, and to C of the species; its sort is unchecked against measurements", "r²SCAN": -0.13, "RPBE": -0.16, "PBEsol": -0.15}, {"member": "bare Ru(0001)", "note": "3d5/2 of surface Ru bonded to 9 Ru, and to C of the species; its sort is unchecked against measurements", "r²SCAN": -0.22, "RPBE": -0.21, "PBEsol": -0.19}, {"member": "bare Rh(111)", "note": "3d5/2 of surface Rh bonded to 9 Rh, and to C of the species; its sort is unchecked against measurements", "r²SCAN": -0.26, "RPBE": -0.28, "PBEsol": -0.27}, {"member": "bare Ir(111)", "note": "4f7/2 of surface Ir bonded to 9 Ir, and to C of the species; its sort is unchecked against measurements", "r²SCAN": -0.33, "RPBE": -0.32, "PBEsol": -0.32}], "agreement": {"margin": 0.1, "all methods": {"on_each_member's_sign": {"agree": 5, "disagree": 0, "too_close_to_tell": 1}, "on_each_pair's_order": {"agree": 6, "disagree": 0, "too_close_to_tell": 9}}, "RPBE against r²SCAN": {"on_each_member's_sign": {"agree": 5, "disagree": 0, "too_close_to_tell": 1}, "on_each_pair's_order": {"agree": 6, "disagree": 0, "too_close_to_tell": 9}, "mean_difference": -0.0133, "mean_absolute_difference_as_percent_of_the_mean_size": 11.9, "mean_absolute_difference_in_changes_between_members_as_percent_of_their_mean_size": 28.1}, "PBEsol against r²SCAN": {"on_each_member's_sign": {"agree": 5, "disagree": 0, "too_close_to_tell": 1}, "on_each_pair's_order": {"agree": 6, "disagree": 0, "too_close_to_tell": 9}, "mean_difference": -0.00833, "mean_absolute_difference_as_percent_of_the_mean_size": 14.4, "mean_absolute_difference_in_changes_between_members_as_percent_of_their_mean_size": 38.8}}}]}